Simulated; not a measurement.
{"formula": "CaTi4N6", "space_group": "Cmcm", "property": "infrared spectrum", "method": {"name": "r²SCAN, from the harmonic vibrations at Γ and the Born charges", "program": "dft", "known_error": "In our tests of r²SCAN on 200 measured infrared and Raman lines of 41 crystals, half of the frequencies were within 1.6% and nine in ten within 7%, soft ones worst, but no intensity was compared with a measurement."}, "notes": ["By symmetry, the optical modes are 10Ag + 6B1g + 4B2g + 10B3g, seen in Raman spectra alone; 11B1u + 11B2u + 6B3u, seen in infrared spectra alone; and 5Au, seen in neither.", "Only a few kinds of bond are examined in naming a mode's motion, so it may also stretch others.", "The lines are at their harmonic, transverse frequencies. Stability away from Γ wasn't calculated. Intensities are areas, averaged over directions and for a mole of the formula as it's written. A relative one has the largest as 100, and is null where symmetry forbids the line. Brackets give the direction of the field that is absorbed. Only the main shares of the kinetic energy are given."], "structure": {"cell": {"a": 2.992, "b": 9.951, "c": 15.671}, "sites": [["Ca", "4c", 0, 0.1512, 0.25], ["Ti", "8f", 0, 0.1045, 0.6378], ["Ti", "8f", 0, 0.3702, 0.5493], ["N", "4a", 0, 0, 0], ["N", "4c", 0, 0.8326, 0.25], ["N", "8f", 0, 0.2629, 0.0818], ["N", "8f", 0, 0.4726, 0.6516]], "relaxed_in": "r²SCAN", "starting_structure": "a calculated one from the Alexandria database"}, "values": {"infrared_active_lines": 28, "strongest_line_cm-1": 259, "its_intensity_km_per_mol": 9321, "total_intensity_km_per_mol": 33905, "highest_polar_longitudinal_frequency_cm-1": 904, "lines": [{"frequency_cm-1": 77, "symmetry": "Au", "relative_intensity": null, "raman_active": false, "kinetic_energy": "Ti 91%"}, {"frequency_cm-1": 104, "symmetry": "B1u (∥ c)", "relative_intensity": 0, "raman_active": false, "kinetic_energy": "Ti 74%, N 23%"}, {"frequency_cm-1": 105, "symmetry": "B1g", "relative_intensity": null, "raman_active": true, "kinetic_energy": "Ti 79%"}, {"frequency_cm-1": 113, "symmetry": "B3u (∥ a)", "relative_intensity": 16, "raman_active": false, "kinetic_energy": "Ti 85%"}, {"frequency_cm-1": 116, "symmetry": "B2g", "relative_intensity": null, "raman_active": true, "kinetic_energy": "Ti 98%"}, {"frequency_cm-1": 117, "symmetry": "Ag", "relative_intensity": null, "raman_active": true, "kinetic_energy": "Ti 58%, Ca 24%, N 18%"}, {"frequency_cm-1": 128, "symmetry": "B1g", "relative_intensity": null, "raman_active": true, "kinetic_energy": "Ti 84%"}, {"frequency_cm-1": 147, "symmetry": "Au", "relative_intensity": null, "raman_active": false, "kinetic_energy": "Ti 88%"}, {"frequency_cm-1": 155, "symmetry": "B3g", "relative_intensity": null, "raman_active": true, "kinetic_energy": "Ti 79%, N 20%"}, {"frequency_cm-1": 160, "symmetry": "B2g", "relative_intensity": null, "raman_active": true, "kinetic_energy": "Ti 97%"}, {"frequency_cm-1": 162, "symmetry": "B2u (∥ b)", "relative_intensity": 0, "raman_active": false, "kinetic_energy": "Ti 66%, N 30%"}, {"frequency_cm-1": 186, "symmetry": "B3g", "relative_intensity": null, "raman_active": true, "kinetic_energy": "Ca 57%, Ti 33%"}, {"frequency_cm-1": 198, "symmetry": "B1u (∥ c)", "relative_intensity": 0, "raman_active": false, "kinetic_energy": "Ti 51%, Ca 25%, N 25%"}, {"frequency_cm-1": 201, "symmetry": "B3u (∥ a)", "relative_intensity": 13, "raman_active": false, "kinetic_energy": "Ca 55%, Ti 41%"}, {"frequency_cm-1": 206, "symmetry": "B1g", "relative_intensity": null, "raman_active": true, "kinetic_energy": "Ca 67%, Ti 30%"}, {"frequency_cm-1": 213, "symmetry": "B2u (∥ b)", "relative_intensity": 15, "raman_active": false, "kinetic_energy": "Ti 60%, Ca 23%, N 18%"}, {"frequency_cm-1": 236, "symmetry": "Ag", "relative_intensity": null, "raman_active": true, "kinetic_energy": "Ti 57%, Ca 29%"}, {"frequency_cm-1": 242, "symmetry": "B1u (∥ c)", "relative_intensity": 16, "raman_active": false, "kinetic_energy": "Ca 41%, Ti 32%, N 28%"}, {"frequency_cm-1": 242, "symmetry": "B3g", "relative_intensity": null, "raman_active": true, "kinetic_energy": "Ti 76%, Ca 19%"}, {"frequency_cm-1": 248, "symmetry": "Au", "relative_intensity": null, "raman_active": false, "kinetic_energy": "N 81%, Ti 19%", "motion": "stretches Ti–N"}, {"frequency_cm-1": 259, "symmetry": "B3u (∥ a)", "relative_intensity": 100, "raman_active": false, "kinetic_energy": "N 74%, Ca 17%", "motion": "stretches Ti–N"}, {"frequency_cm-1": 274, "symmetry": "B1u (∥ c)", "relative_intensity": 4, "raman_active": false, "kinetic_energy": "N 62%, Ti 22%, Ca 15%"}, {"frequency_cm-1": 278, "symmetry": "B2u (∥ b)", "relative_intensity": 61, "raman_active": false, "kinetic_energy": "N 61%, Ca 31%"}, {"frequency_cm-1": 304, "symmetry": "B3g", "relative_intensity": null, "raman_active": true, "kinetic_energy": "Ti 67%, Ca 20%"}, {"frequency_cm-1": 314, "symmetry": "Ag", "relative_intensity": null, "raman_active": true, "kinetic_energy": "Ti 73%, N 16%"}, {"frequency_cm-1": 329, "symmetry": "Ag", "relative_intensity": null, "raman_active": true, "kinetic_energy": "Ti 58%, Ca 28%"}, {"frequency_cm-1": 343, "symmetry": "B2u (∥ b)", "relative_intensity": 10, "raman_active": false, "kinetic_energy": "N 41%, Ti 41%, Ca 18%"}, {"frequency_cm-1": 345, "symmetry": "B1u (∥ c)", "relative_intensity": 2, "raman_active": false, "kinetic_energy": "Ti 80%, N 19%"}, {"frequency_cm-1": 367, "symmetry": "B2u (∥ b)", "relative_intensity": 4, "raman_active": false, "kinetic_energy": "Ti 71%, N 26%"}, {"frequency_cm-1": 385, "symmetry": "B1g", "relative_intensity": null, "raman_active": true, "kinetic_energy": "N 85%"}, {"frequency_cm-1": 388, "symmetry": "B3u (∥ a)", "relative_intensity": 3, "raman_active": false, "kinetic_energy": "N 89%"}, {"frequency_cm-1": 412, "symmetry": "B2g", "relative_intensity": null, "raman_active": true, "kinetic_energy": "N 97%", "motion": "stretches Ti–N"}, {"frequency_cm-1": 418, "symmetry": "B1g", "relative_intensity": null, "raman_active": true, "kinetic_energy": "N 99%", "motion": "stretches Ti–N"}, {"frequency_cm-1": 421, "symmetry": "B2u (∥ b)", "relative_intensity": 9, "raman_active": false, "kinetic_energy": "N 75%, Ti 17%"}, {"frequency_cm-1": 424, "symmetry": "B1u (∥ c)", "relative_intensity": 31, "raman_active": false, "kinetic_energy": "N 75%, Ti 22%", "motion": "stretches Ti–N"}, {"frequency_cm-1": 433, "symmetry": "Ag", "relative_intensity": null, "raman_active": true, "kinetic_energy": "N 53%, Ti 40%"}, {"frequency_cm-1": 445, "symmetry": "B3g", "relative_intensity": null, "raman_active": true, "kinetic_energy": "N 78%, Ti 21%"}, {"frequency_cm-1": 451, "symmetry": "B3g", "relative_intensity": null, "raman_active": true, "kinetic_energy": "Ti 81%, N 19%"}, {"frequency_cm-1": 452, "symmetry": "Ag", "relative_intensity": null, "raman_active": true, "kinetic_energy": "N 66%, Ti 33%"}, {"frequency_cm-1": 472, "symmetry": "B1u (∥ c)", "relative_intensity": 15, "raman_active": false, "kinetic_energy": "N 61%, Ti 38%"}, {"frequency_cm-1": 478, "symmetry": "Ag", "relative_intensity": null, "raman_active": true, "kinetic_energy": "N 65%, Ti 35%", "motion": "stretches Ti–N"}, {"frequency_cm-1": 482, "symmetry": "Au", "relative_intensity": null, "raman_active": false, "kinetic_energy": "N 98%", "motion": "stretches Ti–N"}, {"frequency_cm-1": 488, "symmetry": "B3u (∥ a)", "relative_intensity": 6, "raman_active": false, "kinetic_energy": "N 98%", "motion": "stretches Ti–N"}, {"frequency_cm-1": 489, "symmetry": "Au", "relative_intensity": null, "raman_active": false, "kinetic_energy": "N 100%", "motion": "stretches Ti–N"}, {"frequency_cm-1": 490, "symmetry": "B3u (∥ a)", "relative_intensity": 0, "raman_active": false, "kinetic_energy": "N 99%", "motion": "stretches Ti–N"}, {"frequency_cm-1": 494, "symmetry": "B2g", "relative_intensity": null, "raman_active": true, "kinetic_energy": "N 98%", "motion": "stretches Ti–N"}, {"frequency_cm-1": 497, "symmetry": "B3g", "relative_intensity": null, "raman_active": true, "kinetic_energy": "N 90%", "motion": "stretches Ti–N"}, {"frequency_cm-1": 499, "symmetry": "B1g", "relative_intensity": null, "raman_active": true, "kinetic_energy": "N 98%", "motion": "stretches Ti–N"}, {"frequency_cm-1": 505, "symmetry": "B2u (∥ b)", "relative_intensity": 13, "raman_active": false, "kinetic_energy": "N 72%, Ti 28%"}, {"frequency_cm-1": 534, "symmetry": "B1u (∥ c)", "relative_intensity": 20, "raman_active": false, "kinetic_energy": "N 98%", "motion": "stretches Ti–N"}, {"frequency_cm-1": 567, "symmetry": "B2u (∥ b)", "relative_intensity": 0, "raman_active": false, "kinetic_energy": "N 82%, Ti 18%"}, {"frequency_cm-1": 577, "symmetry": "Ag", "relative_intensity": null, "raman_active": true, "kinetic_energy": "N 76%, Ti 24%"}, {"frequency_cm-1": 590, "symmetry": "B1u (∥ c)", "relative_intensity": 0, "raman_active": false, "kinetic_energy": "N 91%"}, {"frequency_cm-1": 593, "symmetry": "B3g", "relative_intensity": null, "raman_active": true, "kinetic_energy": "N 85%", "motion": "stretches Ti–N"}, {"frequency_cm-1": 635, "symmetry": "B2u (∥ b)", "relative_intensity": 0, "raman_active": false, "kinetic_energy": "N 95%"}, {"frequency_cm-1": 637, "symmetry": "Ag", "relative_intensity": null, "raman_active": true, "kinetic_energy": "N 87%"}, {"frequency_cm-1": 657, "symmetry": "B2u (∥ b)", "relative_intensity": 0, "raman_active": false, "kinetic_energy": "N 82%, Ti 18%", "motion": "stretches Ti–N"}, {"frequency_cm-1": 713, "symmetry": "B1u (∥ c)", "relative_intensity": 8, "raman_active": false, "kinetic_energy": "N 98%", "motion": "stretches Ti–N"}, {"frequency_cm-1": 728, "symmetry": "B3g", "relative_intensity": null, "raman_active": true, "kinetic_energy": "N 92%", "motion": "stretches Ti–N"}, {"frequency_cm-1": 732, "symmetry": "Ag", "relative_intensity": null, "raman_active": true, "kinetic_energy": "N 91%", "motion": "stretches Ti–N"}, {"frequency_cm-1": 752, "symmetry": "B2u (∥ b)", "relative_intensity": 2, "raman_active": false, "kinetic_energy": "N 93%", "motion": "stretches Ti–N"}, {"frequency_cm-1": 825, "symmetry": "B1u (∥ c)", "relative_intensity": 14, "raman_active": false, "kinetic_energy": "N 92%", "motion": "stretches Ti–N"}, {"frequency_cm-1": 905, "symmetry": "B3g", "relative_intensity": null, "raman_active": true, "kinetic_energy": "N 87%", "motion": "stretches Ti–N"}]}, "ground_state": {"method": "r²SCAN", "program": "dft", "energy_above_hull_meV_per_atom": 0, "magnetic_order": "none"}, "notes_on_the_results": {"notes": ["The Born charges, as means over directions and each element's atoms, are 2.51 for Ca, 5.68 for Ti and −4.20 for N. A line's dipole needn't follow from the mean Born charges, since their principal values run from 3.98 to 6.91 for Ti and from −7.98 to −1.83 for N.", "The remaining notes are on the crystal's structure and ground state.", "At its size, the gap in r²SCAN is typically 20 to 40% too narrow, by our tests, and can be under half the real one."]}, "run_times": {"this_property": ["r²SCAN DFPT Γ-point phonons, permittivity and Born charges with their ground state (22 atoms, 96 k-points, 441-point k-mesh for the density and further k-points of its own for the field's response): 5.7 min on 16 vCPUs (Intel Xeon)."]}}